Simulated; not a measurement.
{"formula": "ErCrTeO6", "space_group": "P-31c", "property": "lattice thermal conductivity", "of": {"temperature_K": 600}, "method": {"name": "the phonons' Boltzmann equation with three-phonon, four-phonon and isotope scattering but none by spins, and wave-like tunnelling between branches, on forces from r²SCAN+U", "program": "Our DFT code, phono3py 4.13 and FourPhonon 1.3, with our own scripts for the force constants", "known_error": "In our test of r²SCAN near 300 K on 44 crystals that are bonded in three dimensions, it lay typically 13% above single crystals' measured values and 50% above polycrystals', and one in ten was off by a factor of 2. None of those was a metal or a magnet, or held hydrogen."}, "notes": ["The crystal is taken as perfectly ordered, and any mixing of its elements on one kind of site, as in a solid solution, would usually lower the conductivity, and greatly if their masses differ widely.", "The conductivity is a mean over directions, for the perfect lattice as it is at 0 K, whether or not that survives to this temperature.", "The force constants were fitted to the forces in 40 randomly displaced supercells, with Born charges found by perturbation theory in our DFT code with PBEsol+U, on the crystal as relaxed in that, with a U of 2.8 eV on Cr.", "The strongest bonds set the cubic forces' share, which says little of a loosely held atom.", "The carriers' medians are weighted by the heat that each mode carries, and that of the free path needn't be the product of the other two. These medians follow whichever modes still carry the heat, so more scattering can raise them.", "Branches are counted from the lowest at each wavevector.", "The phonons' mesh has 405 wavevectors, and a listed mode's share of the heat is that of all its equivalent wavevectors together. The modes nearest Γ also stand for the longer waves that the mesh misses, so their shares, and those of the lowest frequencies, depend on the mesh.", "Tunnelling between branches is in the conductivity, and is left out of the shares of the heat and of the medians.", "The 4f levels of Er, which scatter phonons and hold heat in a real crystal, are left out.", "The heat capacity and the diffusivity too are the vibrations' alone.", "Wavevectors q are in the reciprocal axes of the conventional cell.", "Our tests of these vibrations against measurement had no crystal with a partly filled 4f shell in the core.", "The values leave out spin–orbit coupling.", "The remaining notes are on the crystal's structure and ground state.", "Er is calculated as trivalent, with its 4f electrons held in the core, so their moment and levels are left out. Its PAW file is pslibrary's, regenerated with an added f projector that was set by agreement with VASP.", "In our tests on oxides, the gap in r²SCAN with a U missed measured ones by 0.5 eV on average, and was about as often too wide as too narrow.", "The ground state's values with spin–orbit coupling are our DFT code's without it, plus the changes that VASP finds in r²SCAN+U, since our DFT code can't add it with our PAW files that hold 4f electrons in the core.", "r²SCAN+U can choose the wrong magnetic order, or give one to a crystal that really has none."], "caution": "The crystal's structure or ground state is in some doubt; see the notes after the results.", "values": {"conductivity_W_per_m_K": 6.0, "conductivity_by_axis_W_per_m_K": {"a": 6.3, "b": 6.3, "c": 5.3}, "isotopically_pure_conductivity_W_per_m_K": 6.0, "conductivity_in_100_nm_grains_W_per_m_K": 4.4, "conductivity_by_axis_within_one_100_nm_grain_W_per_m_K": {"a": 4.7, "b": 4.7, "c": 3.8}, "frequency_below_which_heat_is_carried_in_100_nm_grains_cm-1": {"50%": 86, "90%": 320}, "percent_of_heat_by_the_lowest_three_branches_in_100_nm_grains": 55, "lattice_thermal_diffusivity_mm2_per_s": 1.9, "isochoric_heat_capacity_MJ_per_m3_K": 3.14, "heat_carriers": {"median_free_path_nm": 27, "median_speed_km_per_s": 3.0, "median_lifetime_ps": 8.6, "percent_of_heat_capacity_that_carries_half_the_heat": 1.0}, "frequency_below_which_heat_is_carried_cm-1": {"50%": 70, "90%": 251}, "percent_of_heat_by_frequency_cm-1": {"0 to 50": 21, "50 to 100": 50, "100 to 150": 12, "150 to 200": 5, "200 to 250": 2, "250 to 300": 2, "300 to 350": 4, "over 350": 4}, "percent_of_heat_by_branch": {"1": 23, "2": 18, "3": 25, "4": 5, "5": 6, "6": 2, "7 to 54": 22}, "modes_that_carry_the_most_heat": [{"branch": 3, "at": "q = (1/9, 0, 0)", "equivalent_wavevectors": 6, "frequency_cm-1": 56, "speed_km_per_s": 6.4, "lifetime_ps": 20, "percent_of_heat": 7.7}, {"branch": 3, "at": "q = (1/9, 0, 1/5)", "equivalent_wavevectors": 12, "frequency_cm-1": 69, "speed_km_per_s": 6.0, "lifetime_ps": 10, "percent_of_heat": 5.8}, {"branch": 1, "at": "q = (1/9, 0, 1/5)", "equivalent_wavevectors": 12, "frequency_cm-1": 35, "speed_km_per_s": 3.1, "lifetime_ps": 36, "percent_of_heat": 5.5}, {"branch": 3, "at": "q = (0, 0, 1/5)", "equivalent_wavevectors": 2, "frequency_cm-1": 38, "speed_km_per_s": 5.4, "lifetime_ps": 48, "percent_of_heat": 4.0}, {"branch": 2, "at": "q = (1/9, 0, 1/5)", "equivalent_wavevectors": 12, "frequency_cm-1": 38, "speed_km_per_s": 3.7, "lifetime_ps": 15, "percent_of_heat": 3.2}, {"branch": 1, "at": "q = (1/9, 0, 0)", "equivalent_wavevectors": 6, "frequency_cm-1": 26, "speed_km_per_s": 3.1, "lifetime_ps": 32, "percent_of_heat": 2.8}, {"branch": 1, "at": "q = (1/9, 0, 2/5)", "equivalent_wavevectors": 12, "frequency_cm-1": 49, "speed_km_per_s": 2.7, "lifetime_ps": 21, "percent_of_heat": 1.9}, {"branch": 2, "at": "q = (1/9, 0, 0)", "equivalent_wavevectors": 6, "frequency_cm-1": 34, "speed_km_per_s": 4.0, "lifetime_ps": 12, "percent_of_heat": 1.8}], "heat_capacity_weighted_anharmonic_linewidth_percent_of_frequency": 1.7, "cubic_forces_at_classical_thermal_displacements_percent_of_harmonic": 19, "four_phonon_percent_of_heat_carrying_phonons_scattering": 8, "tunnelling_percent_of_conductivity": 7}, "structure": {"cell": {"a": 5.108, "c": 9.597}, "sites": [["Er", "2b", 0, 0, 0], ["Cr", "2c", "1/3", "2/3", 0.25], ["Te", "2d", "2/3", "1/3", 0.25], ["O", "12i", 0.009, 0.3633, 0.639]], "relaxed_in": "r²SCAN+U (U = 1 eV on Cr)", "starting_structure": "a calculated one from the Materials Project"}, "ground_state": {"method": "r²SCAN+U", "program": "our DFT code", "energy_above_hull_meV_per_atom": 0, "magnetic_order_without_4f_moments": "antiferromagnetic"}, "notes_on_the_results": {"notes": ["The forces are those of the antiferromagnetic state that was calculated, at 0 K. Its spins then have less symmetry than the crystal, so the fit averages the force constants over their domains, and misses the harmonic forces by 0.9%. Heat that the spins carry is left out, and so is their scattering of phonons. That scattering would lower the lattice's part, above all where the spins are disordered. In our test at 300 K, MnF₂, MnO and MnTe, and NiO and Fe₂O₃ with a U, came out at 0.7 to 1.4 times their measured conductivities, but Cr₂O₃ at 3.4 times.", "The conductivity would be 8% higher without four-phonon scattering, and unchanged in the relaxation-time approximation.", "Our own correction for the longest sound waves, which phono3py's mesh samples poorly, gives 13% of the conductivity.", "The grains' walls are taken to scatter every phonon. The conductivity in grains includes 0.40 W/(m K) of tunnelling, which was calculated again with the walls' scattering added to the modes' widths. The values by axis within one grain include tunnelling.", "Tunnelling isn't calculated again for the mean values without four-phonon scattering and with one isotope of each element, but is held at 0.40 W/(m K).", "By the fitted force constants, the lowest optical mode at Γ is 108 cm⁻¹, moving the atoms mostly perpendicular to c, with 98% of its kinetic energy on Er; and the lowest mode of the waves that double the cell, at M, is 59 cm⁻¹, moving the atoms mostly perpendicular to c, with 66% of its kinetic energy on Er and 19% on Te. A mode can be low because its atoms are heavy, so these shares needn't show which atom is held most loosely.", "A separate calculation of its harmonic spectrum, by frozen waves, found no imaginary mode at its own wavevectors.", "The remaining notes are on the crystal's structure and ground state.", "Learned potentials relaxed some other structures of this formula and put them higher, and DFT didn't calculate them, so one may still be lower."]}, "run_times": {"this_property": ["Drawing of randomly displaced supercells: 3 s on 4 vCPUs (AMD EPYC).", "Our DFT code, r²SCAN+U single point, 44 runs (spin-polarised): from 27 s (180 atoms, 1 k-point) to 1.9 min (180 atoms, 4 k-points) on 16 vCPUs, summing to 40 min.", "Our DFT code, PBEsol+U single point (36 atoms, 24 k-points, spin-polarised): 61 s on 4 vCPUs (AMD EPYC).", "Our DFT code, PBEsol+U single point (36 atoms, 90 k-points, spin-polarised): 44 s on 16 vCPUs (AMD EPYC).", "Our DFT code, PBEsol+U relaxation (36 atoms, 24 k-points, spin-polarised, 5 steps): 69 s on 16 vCPUs (AMD EPYC).", "Our DFT code, PBEsol+U single point with band energies, 3 runs (36 atoms, 90 k-points, spin-polarised): from 35 s (bands at 10 k-points) to 63 s (bands at 47 k-points) on 16 vCPUs (AMD EPYC), summing to 2.4 min.", "Our DFT code, PBEsol+U DFPT permittivity and Born charges with their ground state (36 atoms, 45 k-points, 96-point k-mesh for the field's response in a reduced basis, spin-polarised): 11 min on 16 vCPUs (AMD EPYC).", "phono3py and FourPhonon, phonon Boltzmann transport with three-phonon scattering and randomly sampled four-phonon processes, after a fit of force constants to given forces (18 atoms, 405 three-phonon q-points): 4.6 min on 16 vCPUs (AMD EPYC).", "Together these used 16 vCPU-hours."]}}